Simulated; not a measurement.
{"property": "binding of a point defect to a dislocation", "host": "ZnO", "host_structure": "wurtzite", "dislocation": "threading screw (c-type) dislocation", "burgers_vector": "[0001], 5.21 Å long", "line": "[0001]", "form": "a bonding from a further search", "defect": "Cd in place of Zn", "series": ["Substitutes for Zn, and its vacancy, at the threading screw (c-type) dislocation in ZnO, by defect", "Cd in place of Zn at the dislocations of ZnO, by dislocation"], "definition": "The defect's energy in the perfect crystal less that at its best place found at the core, each over the same cell without it, so that a positive value means attraction. The defect is defined by the atoms added and removed, and may take any shape. The main value has the Fermi level at the middle of each method's own gap, and on each side the charge that HSE06 makes stable there, among those found. The cores' own bands keep their filling.", "cell": "A periodic cell of 672 atoms, 10.4 Å long along the line, has two straight dislocations of opposite sign. Each lies 19 Å from the nearest other, and the cell was strained to cancel its mean stress, except along the line. One dislocation takes the defect.", "method": "Plane-wave PAW DFT in our DFT code, at 0 K, with no vibrations or spin–orbit coupling. Every run has a cutoff of 330 eV (the middle of its fade, and below the program's default for many elements) and Gaussian smearing of 0.01 eV. r²SCAN relaxed the structures, at its own lattice. The values in HSE06 and a dielectric-dependent r²SCAN hybrid (23.0% exact exchange, which is 1/ε∞ in r²SCAN) are single points on those. Each supercell's energy follows our DFT code's search for lower electronic states, magnetic ones included. The reference is a perfect supercell of 672 atoms with the same length along the line. Forces are under 0.02 eV/Å, at the k-point (¼, ¼, ¼). Charged cells have Kumagai and Oba's correction, with r²SCAN's static permittivity (a mean of 9.1), and the two cells are aligned by the potential at the atoms farthest from the cores. A charge counts only where our own test finds its carriers bound to the defect, and not spread through the cell or along a core. A carrier that only a hybrid's own relaxation would trap is missed.", "search": "At the core the learned potential PET-MAD made 62 relaxations, from unlike sites and from random leaps. At each charge of the main search another learned potential relaxed 42 starts. DFT relaxed 13 structures: the lowest of those and some sites picked for their strain or bonding, and at other charges its own lowest and some with a bond opened. The perfect crystal was searched likewise, with 3 in DFT.", "known_errors": "This kind of calculation missed its small check against measurements. In Si, r²SCAN binds neutral O 44% and neutral B 90% more strongly than measured, and neutral Au 53% more weakly, though measurements average over sites. A weaker check of sites, mostly against images of nitride alloys, passed with 9 of 10: in eight cases in GaN, AlN and diamond (four from one experiment) r²SCAN puts the solute on the observed side of the core, as its size alone would, and in GaN it picks the dislocation that gathers more Al, but not the one that gathers more Mg. Binding energies in other hosts, and the charge levels, are unchecked. In 15 repeats, a cell with 1.8 times the atoms changed r²SCAN's binding by 0.025 eV (3%) on average, and by up to 0.08 eV (20%) for a charged dopant in GaAs. In 5, a longer line changed it by 0.016 eV (1%) on average. In 29 random cases, two searches from different seeds, one twice as wide and neither with exchanges of atoms, gave main values within 0.05 eV in 25. For a vacancy and an interstitial in SiC they differed by 0.6 and 0.7 eV (19 and 66%). In 6 cases the energy at some charge differed by over 0.1 eV, so the other charges and the levels are less sure. On 67 bindings in 14 semiconductors, r²SCAN in VASP differed by 0.024 eV (2%) on average, and at most by 0.18 eV (43%), for Cu in InP. That leaves out five in which VASP ended in another spin state, and those in which it gave no value. In 58 tests of r²SCAN, PBEsol and RPBE on small cells, these settings gave forces within 0.5% of those at 600 eV with the default cores.", "charge": {"at_the_core": 0, "in_the_perfect_crystal": 0}, "binding_energy_eV": {"r²SCAN": 1.14, "HSE06": 1.14, "dielectric-dependent r²SCAN hybrid": 1.2}, "agreement": "All find attraction. They span 0.06 eV, or 5% of their mean size.", "by_charge": {"+2": {"r²SCAN at the core": "4 O at 2.16–2.34 Å, 0.0 μB, but not stable while the clean core is neutral, so the core itself may hold these carriers", "r²SCAN in the perfect crystal": "leaves holes in a band"}, "+1": {"r²SCAN at the core": "leaves holes in a band", "r²SCAN in the perfect crystal": "not calculated"}, "0": {"r²SCAN at the core": "5 O at 2.29–2.42 Å, 0.0 μB", "r²SCAN in the perfect crystal": "4 O at 2.16–2.18 Å, 0.0 μB", "binding_eV": {"r²SCAN": 1.14, "HSE06": 1.14}}, "−2": {"r²SCAN at the core": "leaves electrons in a band", "r²SCAN in the perfect crystal": "leaves electrons in a band"}}, "charge_levels": {"about": "Transitions between the charges that count, in eV above the perfect crystal's valence edge, so with no shallow, hydrogen-like ones. HSE06 has only the charges that r²SCAN makes stable in or near its gap, at the core or in the crystal. The core's are given only within the window in which the clean core stays neutral, as judged by the clean array's bands and by opening or forming a bond to trap two carriers, with like trials of one. Here it's narrowed by a deeper trap, which separate runs found by relaxing a guest's charged form without the guest.", "r²SCAN": {"crystal's_gap": 1.26, "in_the_perfect_crystal": "none found", "window": [0.1, 1.17], "at_the_core": "none found", "binding_eV_with_the_Fermi_level_at_the_window's_ends": [1.14, 1.14]}, "HSE06": {"crystal's_gap": 2.54, "in_the_perfect_crystal": "none found", "window": [0.81, 2.42], "at_the_core": "none found", "binding_eV_with_the_Fermi_level_at_the_window's_ends": [1.14, 1.14]}}, "by_place": {"about": "r²SCAN's binding at each unlike place that it relaxed, with the charge 0 there and in the perfect crystal. It leaves out 1 where the defect didn't hold that charge or the other dislocation changed, which may be lower.", "columns": ["x from the core's middle (Å)", "y", "the clean site's volume (% over the crystal's)", "nearest atoms", "binding (eV)"], "rows": [[0.9, -1.6, 7.7, "5 O at 2.29–2.42 Å", 1.14], [-2.9, -0.8, 0.9, "4 O at 2.20–2.24 Å", 0.5], [-0.2, -0.8, 8.8, "4 O + 1 Zn at 2.17–2.65 Å", 0.35], [9.7, 10.3, 0.0, "4 O at 2.16–2.18 Å", 0.01, "between the dislocations"], [-2.1, 2.2, -9.1, "4 O at 2.09–2.21 Å", -0.39]]}, "structures_in_r²SCAN": {"about": "Of the main states. Atoms are given in Å from the guest, with z along the line, and at the core y normal to {1-100}. The crystal's nearest neighbours are 1.97 Å apart. A Löwdin charge depends on its basis, and suits only a comparison of the two places.", "clean_core": {"period_ang": 10.42, "in_10.42_ang_of_line": {"rings_of_3_4_5_or_7_atoms": {"4": 4}, "atoms_without_their_four_usual_neighbours": {"O bonded to 3 Zn": 2, "Zn bonded to 3 O": 2}}, "shortest_and_longest_bonds_ang": {"Zn–O": [1.87, 2.15]}, "least_and_greatest_bond_angle_deg": [79, 162]}, "at_the_core": {"ang_from_the_core's_middle": 1.8, "clean_site's_Voronoi_volume_percent_over_the_crystal's": 7.7, "clean_site's_neighbours": {"O": 4}, "electron's_potential_energy_at_the_clean_site_over_the_far_atoms'_eV": -0.58, "nearest_atoms": "5 O at 2.29–2.42 Å", "ang_off_its_site": 0.33, "host_atoms_that_moved_over_0.3_bonds": 0, "Lowdin_charge_e": 1.44, "moment_added_to_the_cell_muB": 0.0, "atoms": ["Cd 0.00 0.00 0.00", "O -1.16 0.54 -1.90", "O 0.73 -0.10 2.19", "O 0.66 -2.06 -0.82", "O 2.18 0.79 -0.07", "O -2.31 -0.32 0.64", "Zn 2.16 0.61 -2.06", "O -1.06 2.85 -0.42", "Zn -2.80 -0.34 -1.31", "Zn 0.66 -2.09 2.35", "Zn -1.01 -3.06 -0.57", "Zn -0.36 1.04 3.18", "O 0.94 -0.38 -3.28", "O -0.82 -3.03 1.42", "Zn -1.40 2.36 -2.23", "Zn 2.33 2.45 1.04"]}, "in_the_perfect_crystal": {"nearest_atoms": "4 O at 2.16–2.18 Å", "ang_off_its_site": 0.01, "host_atoms_that_moved_over_0.3_bonds": 0, "Lowdin_charge_e": 1.44, "moment_added_to_the_cell_muB": 0.0, "relaxation_volume_from_the_cell's_pressure_ang3": 7.5, "atoms": ["Cd 0.00 0.00 0.00", "O 0.00 2.05 -0.68", "O -1.78 -1.03 -0.67", "O 1.78 -1.03 -0.68", "O 0.00 0.00 2.18", "O 0.00 0.00 -3.18", "Zn 0.00 1.90 -2.64", "Zn -1.65 -0.95 -2.64", "Zn 1.65 -0.95 -2.64", "Zn 1.64 -0.95 2.67", "Zn 0.00 1.90 2.67", "Zn -1.64 -0.95 2.67", "Zn -1.64 2.85 0.02", "Zn -3.29 0.00 0.02", "Zn 1.65 -2.85 0.02", "Zn 1.64 2.85 0.02", "Zn 3.29 0.00 0.02", "Zn -1.65 -2.85 0.02"]}}, "run_times": ["r²SCAN relaxation of the host alone in the dipole's cell, with a search for lower electronic states, in our DFT code (672 atoms): 1,068 s on 32 vCPUs (AMD EPYC).", "a search of a defect's sites and shapes, with the learned potential PET-MAD, 2 runs (672 atoms): 231 to 450 s each on 16 vCPUs (AMD EPYC).", "r²SCAN relaxation of the defect in the dipole's cell, with a search for lower electronic states, in our DFT code, 13 runs (672 atoms): 38 to 335 s each on one H100.", "relaxations with a learned potential, and not DFT, 7 runs (672 atoms): 3 to 14 s each on one shared H100.", "r²SCAN relaxation of the host after the guest has left, in the dipole's cell, with a search for lower electronic states, in our DFT code, 2 runs (672 atoms): 42 to 48 s each on one H100.", "HSE06 single point of the defect in the dipole's cell, with a search for lower electronic states, in our DFT code, 2 runs (672 atoms): 85 to 91 s each on one H100.", "HSE06 single point of the host alone in the dipole's cell, with a search for lower electronic states, in our DFT code (672 atoms): 81 s on one H200.", "r²SCAN relaxation of carriers that the clean core traps, in the dipole's cell, with a search for lower electronic states, in our DFT code, 2 runs (672 atoms): 901 to 4,729 s each on 32 vCPUs (AMD EPYC).", "r²SCAN relaxation of carriers that the clean core traps, in the dipole's cell, with a search for lower electronic states, in our DFT code, 7 runs (672 atoms): 38 to 135 s each on one H100.", "HSE06 single point of carriers that the clean core traps, in the dipole's cell, with a search for lower electronic states, in our DFT code (672 atoms): 85 s on one H100.", "dielectric-dependent r²SCAN hybrid single point of the defect in the dipole's cell, with a search for lower electronic states, in our DFT code (672 atoms): 113 s on one H100.", "dielectric-dependent r²SCAN hybrid single point of the host alone in the dipole's cell, with a search for lower electronic states, in our DFT code (672 atoms): 113 s on one H100.", "r²SCAN relaxation of the host alone in the perfect supercell, with a search for lower electronic states, in our DFT code (672 atoms): 620 s on 32 vCPUs (AMD EPYC).", "r²SCAN relaxation of the defect in the perfect supercell, with a search for lower electronic states, in our DFT code, 3 runs (672 atoms): 36 to 48 s each on one H100.", "HSE06 single point of the defect in the perfect supercell, with a search for lower electronic states, in our DFT code (672 atoms): 84 s on one H100.", "HSE06 single point of the host alone in the perfect supercell, with a search for lower electronic states, in our DFT code (672 atoms): 86 s on one H200.", "dielectric-dependent r²SCAN hybrid single point of the defect in the perfect supercell, with a search for lower electronic states, in our DFT code (672 atoms): 111 s on one H100.", "dielectric-dependent r²SCAN hybrid single point of the host alone in the perfect supercell, with a search for lower electronic states, in our DFT code (672 atoms): 106 s on one H200."]}